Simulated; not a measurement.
{"material": "amorphous Sn₅₂Zn₃₉Ga₉ oxide", "family": "amorphous oxide semiconductors", "design": {"base": "Sn", "second": "Ga", "second_percent": 9, "third": "Zn", "third_percent": 39, "fourth": null, "fourth_percent": 0}, "nominal_atomic_percent": {"Ga": 3.51, "O": 61.01, "Sn": 20.27, "Zn": 15.2}, "method": "One cell of this glass, which learned potentials quenched from the melt and DFT then relaxed. One cell's values scatter about the glass's. Springs kept the hot anions from pairing. So fast a quench leaves more disorder than a real glass has, and the composition may really crystallise or unmix. VASP then calculated the cells in r²SCAN+rVV10 at one k-point, without spin. A cell counts as relaxed if no force is over 0.15 eV/Å. A learned potential proposes how the ions follow a strain or a field, and directions in which it slides are pinned. That can leave one cell's modulus a fifth too high. The moduli are Voigt's averages, an upper bound. Neighbours are counted within 1.32 times the cation's usual distance to its three nearest anions, and their means are over the cations. The mean bond length averages each kind of bond's median. The formation energy is from the elements' crystals and molecules, whose runs had their own cutoff and k-meshes, with no correction. The electrons' responses are plain r²SCAN's. ε∞ is from our DFT code, by perturbation theory on a 3×3×3 mesh, with the cells as VASP had relaxed them. The ions' part of κ is VASP's, with Born charges from a finite field at one k-point. The spectrum is VASP's, of independent electrons on a 3×3×3 mesh, with the empty bands raised by HSE06's shift. Tauc's line is fitted where α is 30,000 to 200,000 per cm, and no gap is given where it ends well below the cells' lowest transitions. The index is at 633 nm, from our DFT code's ε∞, with that spectrum's dispersion.", "check_against_measurements": {"summary": "Against measurements on dense films and bulk glasses of oxides and oxynitrides, this method's mean error, and its root-mean-square error in a change, were: density 1% low and 5% (45 cases); Young's modulus 18% low and 21% (29 cases); index 1% high and 3% (34 cases); dielectric constant κ 3% low and 37% (76 cases); Tauc gap 13% low and 23% (31 cases, and 1 with no value). Over amorphous materials of all sorts, they were 1% high and 2% for 50 bond lengths, and 1% high and 13% for 53 coordination numbers. No formation energy or thermal conductivity was compared. Those cases had ε∞ from VASP's finite field at one k-point, so the index and κ with our DFT code's ε∞ haven't been compared with measurements.", "properties": {"density": {"bar": "met", "least_change_taken_as_resolved": "12%"}, "Young's modulus": {"bar": "missed, with an error in a change of 21% (23% among films), against a bar of 11% and 64% for predicting no change", "least_change_taken_as_resolved": "26%"}, "refractive index": {"bar": "missed, with an error in a change of 4.1% among films, against a bar of 3.5% and 19% for predicting no change", "least_change_taken_as_resolved": "7%"}, "dielectric constant κ": {"bar": "missed, with an error in a change of 37% (45% among films), against a bar of 15% and 90% for predicting no change", "least_change_taken_as_resolved": "57%"}, "mean bond length": {"bar": "missed, with an error in a change of 2.7% among films, against a bar of 2% and 22% for predicting no change", "least_change_taken_as_resolved": "4%"}, "mean coordination number": {"bar": "missed, with an error in a change of 13% (15% among films), against a bar of 10% and 69% for predicting no change", "least_change_taken_as_resolved": "17%"}}}, "atoms_in_the_cell": {"Ga": 4, "O": 61, "Sn": 20, "Zn": 15}, "density_g_per_cm3": 6.205, "youngs_modulus_gpa": 112.223, "mean_coordination": 5.179, "mean_bond_length_angstrom": 2.031, "formation_energy_ev_per_atom": -1.74, "static_dielectric_constant": 14.145, "refractive_index": 2.102, "bulk_modulus_gpa": 96.738, "shear_modulus_gpa": 42.943, "electronic_dielectric_constant": 4.202, "hse06_gap_between_levels_at_gamma_ev": 2.354, "failures": [], "structure_from_the_learned_potential": {"cubic_cell_side_angstrom": 10.765, "positions_angstrom": {"Ga": [[2.639, 0.269, 2.108], [1.634, 5.195, 9.062], [1.812, 8.511, 1.292], [10.129, 10.72, 2.449]], "O": [[4.238, 7.01, 7.55], [8.214, 0.11, 5.458], [7.768, 3.151, 10.619], [2.852, 1.187, 3.911], [8.381, 5.712, 1.107], [9.946, 3.292, 1.467], [7.929, 8.051, 5.534], [4.698, 6.423, 10.071], [4.534, 3.655, 1.33], [0.179, 7.786, 0.739], [3.597, 1.964, 6.843], [9.422, 6.527, 9.008], [7.059, 5.814, 9.599], [3.385, 9.324, 3.519], [9.118, 3.705, 8.345], [0.148, 4.826, 10.202], [10.625, 2.311, 6.621], [1.546, 5.0, 7.287], [2.227, 10.255, 8.275], [8.212, 8.284, 0.235], [4.488, 3.957, 3.995], [8.152, 0.421, 2.927], [4.966, 6.974, 4.547], [0.771, 1.965, 9.877], [9.569, 0.308, 0.723], [5.62, 3.51, 8.713], [5.91, 9.517, 3.844], [10.601, 9.734, 9.397], [8.634, 0.864, 8.662], [7.374, 5.146, 3.781], [7.408, 2.925, 2.612], [2.689, 4.206, 10.196], [1.931, 7.036, 9.472], [4.046, 1.185, 9.834], [8.002, 8.997, 8.266], [9.66, 5.801, 6.13], [9.381, 3.266, 4.442], [10.732, 7.984, 7.319], [4.793, 9.499, 9.165], [2.69, 9.909, 0.41], [4.689, 4.526, 6.551], [6.875, 0.353, 10.649], [4.509, 0.49, 2.012], [1.678, 7.206, 4.737], [7.455, 7.787, 2.785], [1.169, 9.889, 2.427], [10.239, 6.068, 3.005], [7.475, 2.952, 6.12], [1.94, 4.602, 2.055], [9.743, 9.026, 3.205], [5.753, 1.606, 4.81], [0.942, 10.457, 5.522], [6.023, 0.978, 7.699], [2.911, 7.18, 1.915], [4.251, 9.939, 6.147], [5.45, 6.15, 1.852], [1.801, 3.429, 4.716], [5.369, 8.626, 1.009], [0.0, 1.385, 3.331], [7.059, 6.015, 6.959], [2.179, 2.008, 1.528]], "Sn": [[8.798, 4.768, 10.029], [7.891, 9.383, 4.04], [8.629, 7.303, 7.251], [5.501, 5.556, 8.191], [9.053, 4.45, 2.817], [6.498, 7.04, 0.311], [0.902, 1.623, 5.021], [8.585, 10.078, 9.998], [9.281, 3.887, 6.387], [0.985, 3.344, 0.568], [9.243, 7.487, 1.92], [4.05, 0.235, 7.922], [5.505, 2.696, 6.657], [5.898, 4.321, 2.679], [0.105, 7.783, 9.436], [4.534, 0.084, 4.334], [7.796, 1.804, 4.38], [4.97, 10.483, 0.187], [4.799, 7.966, 2.857], [3.006, 3.143, 3.016]], "Zn": [[2.846, 3.938, 6.317], [0.7, 9.785, 7.258], [4.326, 3.043, 10.196], [4.302, 8.008, 5.988], [10.18, 2.017, 8.567], [1.514, 9.062, 4.311], [8.292, 1.786, 1.131], [1.471, 6.107, 3.196], [3.586, 5.546, 0.792], [6.797, 6.489, 5.017], [1.561, 0.239, 9.931], [0.768, 6.45, 6.212], [7.013, 1.999, 9.271], [7.605, 10.617, 7.231], [3.697, 7.925, 9.155]]}}, "structure_relaxed_by_dft": {"cubic_cell_side_angstrom": 10.725, "positions_angstrom": {"Ga": [[2.642, 0.251, 2.124], [1.647, 5.185, 9.022], [1.769, 8.519, 1.303], [9.992, 10.628, 2.432]], "O": [[4.28, 6.989, 7.52], [8.218, 0.004, 5.418], [7.737, 3.181, 10.606], [2.814, 1.189, 3.919], [8.391, 5.678, 1.115], [9.987, 3.246, 1.543], [7.782, 7.948, 5.483], [4.666, 6.401, 10.052], [4.551, 3.54, 1.354], [0.172, 7.799, 0.693], [3.602, 1.957, 6.748], [9.396, 6.523, 8.95], [7.031, 5.841, 9.611], [3.314, 9.344, 3.443], [9.042, 3.693, 8.321], [0.148, 4.827, 10.163], [10.597, 2.348, 6.615], [1.56, 4.976, 7.241], [2.254, 10.175, 8.26], [8.2, 8.282, 0.208], [4.543, 3.838, 4.02], [7.971, 0.275, 2.832], [4.828, 6.865, 4.517], [0.795, 1.989, 9.821], [9.544, 0.333, 0.699], [5.611, 3.496, 8.683], [5.815, 9.37, 3.854], [10.569, 9.75, 9.325], [8.594, 0.883, 8.602], [7.348, 5.142, 3.762], [7.488, 2.887, 2.638], [2.7, 4.184, 10.163], [1.934, 7.03, 9.407], [3.985, 1.181, 9.798], [7.957, 8.964, 8.21], [9.663, 5.836, 6.108], [9.469, 3.411, 4.456], [10.686, 8.006, 7.248], [4.822, 9.481, 9.136], [2.691, 9.888, 0.437], [4.726, 4.508, 6.506], [6.854, 0.393, 10.601], [4.516, 0.546, 2.022], [1.753, 7.226, 4.751], [7.395, 7.719, 2.641], [1.083, 9.925, 2.431], [10.264, 6.08, 2.976], [7.53, 2.881, 6.035], [2.013, 4.609, 2.041], [9.688, 8.924, 3.235], [5.845, 1.53, 4.744], [1.008, 10.478, 5.548], [5.999, 0.993, 7.635], [2.856, 7.172, 1.919], [4.204, 9.891, 6.103], [5.387, 6.067, 1.86], [1.792, 3.45, 4.656], [5.3, 8.602, 1.026], [10.217, 1.223, 3.684], [7.091, 5.89, 6.967], [2.047, 1.978, 1.612]], "Sn": [[8.764, 4.788, 9.98], [7.791, 9.267, 3.993], [8.594, 7.292, 7.186], [5.499, 5.523, 8.196], [9.062, 4.468, 2.813], [6.483, 7.038, 0.401], [0.887, 1.664, 5.015], [8.549, 10.06, 9.933], [9.241, 3.939, 6.378], [0.996, 3.354, 0.566], [9.238, 7.458, 1.88], [4.052, 0.236, 7.87], [5.532, 2.666, 6.496], [5.924, 4.235, 2.674], [0.117, 7.792, 9.349], [4.538, 0.092, 4.305], [8.035, 1.707, 4.32], [4.961, 10.467, 0.199], [4.688, 7.899, 2.85], [3.039, 3.117, 2.996]], "Zn": [[2.866, 3.911, 6.289], [0.649, 9.843, 7.274], [4.35, 3.031, 10.151], [4.151, 7.95, 5.929], [10.152, 2.02, 8.526], [1.464, 9.071, 4.325], [8.197, 1.754, 1.105], [1.512, 6.097, 3.213], [3.568, 5.527, 0.793], [6.624, 6.358, 5.075], [1.625, 0.294, 9.891], [0.801, 6.462, 6.195], [7.027, 2.063, 9.18], [7.56, 10.582, 7.174], [3.708, 7.917, 9.113]]}}, "run_times": ["r²SCAN response to a field in our DFT code, 4 runs (100 atoms): 26 to 33 s each on one H100."]}